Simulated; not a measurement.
{"formula": "K3BiP2S8", "space_group": "P2_12_12_1", "property": "band gap under pressure", "method": {"name": "r²SCAN+rVV10, from cells of slightly less and more volume with the shape and atoms relaxed, at 0 K", "program": "dft", "known_error": "In our tests of r²SCAN on nine mostly stiff crystals without moments, the gap's dE/d ln V was on average 1.0 eV from the measured one and its dE/dP 7 meV per GPa, though a soft crystal's error per GPa can be many times that."}, "notes": ["The slopes leave out spin–orbit coupling, which can change them.", "The remaining notes are on the crystal's structure and ground state.", "Without spin–orbit coupling, the gap in r²SCAN+rVV10 of a compound of Pb, Bi or Po can be far wider than the real one, as it is in PbTe and Bi₂Te₃.", "With spin–orbit coupling a gap in r²SCAN+rVV10 is usually too narrow, so it needn't be nearer the real one than the gap without."], "caution": "The crystal's structure or ground state is in some doubt; see the notes after the results.", "values": {"gap_slope_with_pressure_meV_per_GPa": -113, "gap_slope_with_log_volume_eV": 2.21, "least_direct_gap_slope_with_log_volume_eV": 2.21, "hydrostatic_bulk_modulus_GPa": 19.5}, "structure": {"cell": {"a": 6.757, "b": 8.987, "c": 23.757}, "sites": [["K", "4a", 0.0006, 0.0796, 0.2866], ["K", "4a", 0.0074, 0.5334, 0.8104], ["K", "4a", 0.0059, 0.2485, 0.0754], ["Bi", "4a", 0.0563, 0.3565, 0.5517], ["P", "4a", 0.0074, 0.1235, 0.845], ["P", "4a", 0.0284, 0.8463, 0.0934], ["S", "4a", 0.0091, 0.6523, 0.567], ["S", "4a", 0.0204, 0.9027, 0.1742], ["S", "4a", 0.0285, 0.894, 0.834], ["S", "4a", 0.0579, 0.6174, 0.0802], ["S", "4a", 0.2281, 0.4158, 0.445], ["S", "4a", 0.2373, 0.7051, 0.6911], ["S", "4a", 0.2382, 0.0615, 0.5512], ["S", "4a", 0.252, 0.2207, 0.815]], "relaxed_in": "r²SCAN+rVV10", "starting_structure": "a calculated one from the Materials Project"}, "ground_state": {"method": "r²SCAN+rVV10", "program": "dft", "energy_above_hull_meV_per_atom": 0, "band_gap_eV": 2.23, "band_gap_with_spin_orbit_eV": 1.79, "magnetic_order": "none"}, "notes_on_the_results": {"notes": ["With 2% less and more volume (steps of 0.02 in ln V), and the shape and atoms relaxed, the pressure changes by +0.42 and −0.36 GPa, which is a bulk modulus of 19.5 GPa. Each 1% of volume changes a by 0.35%, b by 0.35% and c by 0.29%.", "The r²SCAN+rVV10 gap changes by −42 meV when squeezed and by +46 meV when stretched, so dE/d ln V is 2.21 eV and dE/dP is −112.9 meV per GPa.", "The gap stays direct, so the least direct gap has nearly the same slope.", "The remaining notes are on the crystal's structure and ground state.", "The ground state's band edges weren't searched for again with spin–orbit coupling, so its gap with that may be too wide."]}, "run_times": {"this_property": ["r²SCAN+rVV10 relaxation in a fixed cell, 8 runs (56 atoms, 40 k-points): from 2.8 min (8 steps) to 9.1 min (10 steps) on 16 vCPUs (Intel Xeon), summing to 49 min.", "r²SCAN+rVV10 single point with band energies, 3 runs (56 atoms, 8 k-points, bands at 16 k-points): 27 to 69 s each on 16 vCPUs (Intel Xeon), summing to 2.2 min.", "Together these used 14 vCPU-hours."]}}